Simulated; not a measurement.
{"formula": "GaCr2Ti2S8", "space_group": "Imm2", "property": "electric field gradients and quadrupole couplings", "method": {"name": "r²SCAN", "program": "dft", "known_error": "In our tests on 74 crystals, none a known magnet or with a U, 83 quadrupole couplings lay typically 10% from the measured ones, but small ones can be far off, and in four salts with nearly degenerate d orbitals Fe's Mössbauer splittings were mostly 1.6 to 3 times too large."}, "notes": ["The gradients are for atoms at rest. Vzz is the tensor's principal value of largest size. A coupling is the size of eQVzz/h, for the isotope's tabulated quadrupole moment Q (Stone, IAEA, INDC(NDS)-0833, 2021). A site's number counts its element's sites in the structure's order.", "The gradients are those of the magnetic state, whose order, uneven filling of the orbitals or slight distortion can give a site a gradient or an asymmetry that the structure's symmetry forbids. Where it makes a site's atoms differ, the largest is given. An NQR line leaves out the hyperfine field of that order, which would split it.", "The remaining notes are on the crystal's structure and ground state.", "Without a U, r²SCAN can turn an insulating sulfide or selenide with moments into a metal, as r²SCAN did GaV₄S₈ in our tests, though most such metals had no gap in HSE06 either.", "r²SCAN can give a metal moments that are too large, or that the real one lacks, and can choose the wrong order."], "caution": "Some of these results are doubtful; see the notes after them.", "structure": {"cell": {"a": 7.027, "b": 7.087, "c": 9.857}, "sites": [["Ga", "2a", 0, 0, 0], ["Cr", "4d", 0, 0.2419, 0.3739], ["Ti", "4c", 0.2168, 0, 0.5983], ["S", "4c", 0.2352, 0, 0.364], ["S", "4c", 0.2668, 0, 0.8617], ["S", "4d", 0, 0.2509, 0.6158], ["S", "4d", 0, 0.2703, 0.1265]], "relaxed_in": "r²SCAN", "starting_structure": "a guess, made by putting other elements into another crystal's structure, and relaxing or resizing it with learned potentials"}, "values": {"sites": {"Ga": {"Vzz_1e21_V_per_m2": -1.7, "asymmetry": 0.41, "Vzz_axis": "along b", "isotope": "69Ga", "quadrupole_coupling_size_MHz": 7.05, "highest_NQR_line_MHz": 3.62}, "Cr": {"Vzz_1e21_V_per_m2": -1.03, "asymmetry": 0.02, "isotope": "53Cr", "quadrupole_coupling_size_MHz": 3.74, "highest_NQR_line_MHz": 1.87}, "Ti": {"Vzz_1e21_V_per_m2": 2.93, "asymmetry": 0.48, "isotope": "49Ti", "quadrupole_coupling_size_MHz": 17.5, "highest_NQR_line_MHz": 3.66}, "S1": {"Vzz_1e21_V_per_m2": -5.54, "asymmetry": 0.34, "isotope": "33S", "quadrupole_coupling_size_MHz": 9.3, "highest_NQR_line_MHz": 4.74}, "S2": {"Vzz_1e21_V_per_m2": 7.66, "asymmetry": 0.35, "isotope": "33S", "quadrupole_coupling_size_MHz": 12.8, "highest_NQR_line_MHz": 6.55}, "S3": {"Vzz_1e21_V_per_m2": 5.33, "asymmetry": 0.43, "isotope": "33S", "quadrupole_coupling_size_MHz": 8.95, "highest_NQR_line_MHz": 4.61}, "S4": {"Vzz_1e21_V_per_m2": 8.1, "asymmetry": 0.41, "isotope": "33S", "quadrupole_coupling_size_MHz": 13.6, "highest_NQR_line_MHz": 6.98}}}, "ground_state": {"method": "r²SCAN", "program": "dft", "energy_above_hull_meV_per_atom": 0, "magnetic_order": "ferromagnetic"}, "notes_on_the_results": {"notes": ["By Löwdin's projections, Ga's p orbital along the axis of Vzz holds 0.55 electrons, and the two across it 0.54 each on average. These counts move charge from anions to cations, so they compare only between sites with like neighbours, and to about 0.03 electron. In our tests an imbalance of under 0.2 electron followed the gradient poorly.", "At Cr, Ti, S1, S2, S3 and S4, a coarser mesh of k-points may change the gradient by up to a quarter, or by 0.04 × 10²¹ V/m² where it is small."]}, "run_times": {"this_property": ["r²SCAN single point with electric field gradients, 2 runs (13 atoms, spin-polarised): 39 s (7×7×7 k-mesh) and 74 s (9×9×9 k-mesh) on 16 vCPUs (AMD EPYC).", "r²SCAN single point (13 atoms, 384 k-points, spin-polarised): 50 s on 16 vCPUs (AMD EPYC).", "Together these used 43 vCPU-minutes."]}}